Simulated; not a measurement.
{"material": "Hf0.5Zr0.5O2 with Gd on 6.25% of the cation sites and compensating vacancies on 1.56% of the O sites, as a (111) film at +3% biaxial strain", "wanted": "its permittivity, stiffness and piezoelectric constants", "series": ["Hf0.5Zr0.5O2 with 2 X on cation sites and 1 anion vacancy, in a cell of 32 formula units, as a (111) film at +3% strain: the element X changes", "Hf0.5Zr0.5O2 with 2 Gd on cation sites and 1 anion vacancy, in a cell of 32 formula units, as a (111) film: the strain changes", "Fluorite oxides with 2 Gd on cation sites and 1 anion vacancy, in a cell of 32 formula units, as a (111) film at +3% strain: the host changes"], "method": "Plane-wave PAW DFT in our DFT code, at 0 K, in a neutral periodic cell of 32 formula units, Hf15Zr15Gd2O63, with a smooth cutoff centred at 570 eV (510 in HSE06). Structures were searched with the learned potential PET-MAD, and relaxed on the forces of r²SCAN+rVV10. The cations are in one fixed quasi-random arrangement. Vacancies and guest anions are on the lowest sites that a search of each stress-free phase found. The search for the tetragonal phase leans against forms in which Hf and Zr lose their eighth bond, so such a form can lie lower. The film is a bulk cell with no surfaces, whose plane is held at this strain from the same composition's stress-free polar phase (positive is tensile). It can stretch and shear out of that plane. The other phases are clamped to that plane, each in the lowest of the orientations that fit it best. One that wasn't found may last in an orientation that fits less well. The 4f shell of Gd is held in the core. Values in r²SCAN, PBEsol and LDA are each relaxed again in that functional, on its own lattice. Gaps are between the last filled and the first empty level on four k-points that include Γ, after a search for lower electronic states, and HSE06's are on the r²SCAN+rVV10 structures. Optical permittivities and Born charges are by perturbation theory, on k-points that our DFT code refines. The ions' harmonic response, the stiffness and the Berry phases are by finite differences on the k-point (¼, ¼, ¼).", "definitions": "Permittivities are relative and at fixed strain, stiffnesses are at fixed field, and piezoelectric constants are the proper ones. All are those of one domain, with no part from moving walls, hopping defects or a change of phase. Axes 1, 2 and 3 are x, y and z, which lie along or near each cell's a, b and c. In the polar phase a is the long axis, and c points along the polarisation as counted from the fluorite structure. The tetragonal phase has a cell like the fluorite's, and its fourfold axis is that of its largest shift, which is usually a. d33f is along the normal of the film, with the plane across it clamped. A mean is a third of the trace. Stiffnesses are the slopes of the stress in the strained state, and C13 is that of σ3. The effective polar frequency is that at which one vibration with all the Born charges' strength would give the ions' part of the permittivity. The shifts are means along axis 3, for a field or a strain along it, and linearity is tested only there. Coordinations are Hoppe's effective ones.", "known_errors": ["Mean errors of r²SCAN+rVV10 against measurements at room temperature, with marks that were set beforehand: monoclinic and polar fluorites' static permittivity, 17% on 4 values (mark 25%); bulk yttria-stabilised zirconia's static permittivity, 21% on 4 values (mark 20%) and 44% on 1 change with doping, which misses; doped tetragonal and cubic films' static permittivity, 41% on 6 values (mark 25%), which misses; yttria-stabilised zirconia's optical permittivity, 9% on 1 value (mark 10%).", "For HfO2 and its alloys alone, the sizes were off by these amounts: static permittivity −31 to +145% (8 values).", "For ZrO2 and its alloys alone, the sizes were off by these amounts: static permittivity −11 to +27% (6 values); optical permittivity +9% (1 value).", "Laboratories differ by up to about half on these permittivities. Stiffnesses, piezoelectric constants, strained films and uncompensated vacancies weren't checked against measurements.", "Against denser k-meshes, in one or two doped cells, the semilocal permittivities, stiffnesses and e33 moved by 0.2% at most, and the shears' e by under 2%, but the one k-point splits tetragonal HfO2's two equal principal values by up to 6%.", "In 16 polar cells VASP, along our DFT code's patterns of shifts, differed on average by 2.9% in the ions' part of ε33, 3.7% in e33 and 0.6% in C33.", "In 3 doped hafnias, the standard deviation between two or three quasi-random arrangements was 0 to 2% in the monoclinic phase's mean static permittivity, 1 to 5% in the polar one's, 18 to 39% in the tetragonal one's and 7 to 43% in e33.", "In 5 doped zirconias, the standard deviation between two or three quasi-random arrangements was 0 to 1% in the monoclinic phase's mean static permittivity, 1 to 10% in the polar one's, 2 to 7% in the tetragonal one's and 3 to 32% in e33."], "doubts": ["Some of these results are doubtful; see the notes after them."], "phases": {"polar orthorhombic (Pca2₁)": {"mean_static_permittivity": {"r²SCAN+rVV10": 30.0, "r²SCAN": 32.4, "PBEsol": 32.4, "LDA": 29.3}, "static_permittivity_normal_to_the_film": {"r²SCAN+rVV10": 28.6, "r²SCAN": 31.4, "PBEsol": 30.9, "LDA": 28.1}, "static_permittivity_11_22_33": {"r²SCAN+rVV10": [21.8, 30.6, 37.7], "r²SCAN": [21.9, 33.3, 42.1], "PBEsol": [23.1, 33.2, 40.7], "LDA": [22.3, 30.3, 35.4]}, "mean_optical_permittivity": {"r²SCAN+rVV10": 4.81, "r²SCAN": 4.77, "PBEsol": 5.23, "LDA": 5.24}, "e33_C_per_m2": {"r²SCAN+rVV10": -2.12, "r²SCAN": -2.6, "PBEsol": -2.18, "LDA": -1.83}, "e31_C_per_m2": {"r²SCAN+rVV10": -3.57, "r²SCAN": -4.73, "PBEsol": -3.65, "LDA": -2.35}, "e32_C_per_m2": {"r²SCAN+rVV10": -2.85, "r²SCAN": -3.47, "PBEsol": -2.96, "LDA": -2.28}, "e15_C_per_m2": {"r²SCAN+rVV10": -0.48, "r²SCAN": -0.58, "PBEsol": -0.48, "LDA": -0.31}, "e24_C_per_m2": {"r²SCAN+rVV10": 0.73, "r²SCAN": 0.75, "PBEsol": 0.81, "LDA": 0.85}, "d33f_pm_per_V": {"r²SCAN+rVV10": 1.26, "r²SCAN": 2.29, "PBEsol": 2.16, "LDA": 2.3}, "C11_C22_C33_GPa": {"r²SCAN+rVV10": [231, 339, 347], "r²SCAN": [160, 319, 331], "PBEsol": [219, 323, 333], "LDA": [291, 357, 358]}, "C23_C13_C12_GPa": {"r²SCAN+rVV10": [92, 52, 66], "r²SCAN": [77, 19, 31], "PBEsol": [88, 51, 62], "LDA": [106, 83, 100]}, "C44_C55_C66_GPa": {"r²SCAN+rVV10": [73, 32, 74], "r²SCAN": [69, 5, 58], "PBEsol": [67, 20, 65], "LDA": [73, 44, 79]}, "gap_eV": {"r²SCAN+rVV10": 3.85, "r²SCAN": 3.91, "PBEsol": 3.46, "LDA": 3.42, "HSE06": 4.95}, "lattice_constants_A": {"r²SCAN+rVV10": [5.33, 5.128, 5.14], "r²SCAN": [5.348, 5.144, 5.151], "PBEsol": [5.318, 5.122, 5.131], "LDA": [5.266, 5.082, 5.091]}, "what_explains_them_in_r²SCAN+rVV10": {"angles_deg": [92.1, 92.3, 92.0], "volume_per_cation_site_A3": 35.04, "density_g_per_cm3": 7.949, "by_element": {"Gd": {"coordination": 6.5, "bond_A": 2.32, "bader_charge_e": 2.21, "mean_born_charge_e": 4.01, "shift_against_O_pm_per_MV_per_cm": 1.82, "shift_against_O_pm_per_percent_of_strain": -2.39}, "Hf": {"coordination": 6.5, "bond_A": 2.141, "bader_charge_e": 2.73, "mean_born_charge_e": 5.22, "shift_against_O_pm_per_MV_per_cm": 1.38, "shift_against_O_pm_per_percent_of_strain": -1.38}, "Zr": {"coordination": 6.3, "bond_A": 2.146, "bader_charge_e": 2.69, "mean_born_charge_e": 5.29, "shift_against_O_pm_per_MV_per_cm": 1.53, "shift_against_O_pm_per_percent_of_strain": -1.38}, "O": {"coordination": 3.3, "bond_A": 2.151, "bader_charge_e": -1.36, "mean_born_charge_e": -2.63}}, "mean_stress_in_the_plane_GPa": 8.1, "anions'_mean_polar_shift_A": 0.224, "vacancies'_and_guest_anions'_sites": [{"what": "anion vacancy", "bonded_sites": ["Gd", "Hf", "Zr"], "nearest_dopant_A": 2.1}], "effective_polar_frequency_per_cm": 252, "ions'_part_of_the_permittivity_33": {"linear": 32.9, "between fields of ±1 MV/cm": 33.2}, "with_the_ions_clamped": {"e33_C_per_m2": 0.53, "C33_GPa": 409}, "ions'_part_of_e33_C_per_m2": {"linear": -2.65, "between strains of ±0.5%": -2.66}}}, "tetragonal (P4₂/nmc)": {"orientation": "It has its fourfold axis at about 55° to the film's normal.", "mean_static_permittivity": {"r²SCAN+rVV10": 31.3, "r²SCAN": 32.4, "PBEsol": 34.1, "LDA": 29.7}, "static_permittivity_normal_to_the_film": {"r²SCAN+rVV10": 23.6, "r²SCAN": 24.1, "PBEsol": 24.9, "LDA": 23.4}, "static_permittivity's_principal_values": {"r²SCAN+rVV10": [22.1, 27.2, 44.6], "r²SCAN": [22.5, 28.5, 46.3], "PBEsol": [23.7, 28.7, 49.9], "LDA": [22.2, 27.8, 39.1]}, "mean_optical_permittivity": {"r²SCAN+rVV10": 4.81, "r²SCAN": 4.78, "PBEsol": 5.23, "LDA": 5.25}, "gap_eV": {"r²SCAN+rVV10": 4.33, "r²SCAN": 4.33, "PBEsol": 3.81, "LDA": 3.86, "HSE06": 5.47}, "lattice_constants_A": {"r²SCAN+rVV10": [5.176, 5.14, 5.222], "r²SCAN": [5.186, 5.155, 5.241], "PBEsol": [5.168, 5.133, 5.209], "LDA": [5.137, 5.087, 5.152]}, "share_of_Hf_and_Zr_with_eight_bonds_of_those_that_vacancies_allow": {"r²SCAN+rVV10": 0.23, "r²SCAN": 0.15, "PBEsol": 0.19, "LDA": 0.23}, "what_explains_them_in_r²SCAN+rVV10": {"angles_deg": [91.1, 93.1, 93.6], "volume_per_cation_site_A3": 34.6, "density_g_per_cm3": 8.051, "by_element": {"Gd": {"coordination": 7.7, "bond_A": 2.365, "bader_charge_e": 2.23, "mean_born_charge_e": 4.02, "shift_against_O_pm_per_MV_per_cm": 0.67}, "Hf": {"coordination": 6.3, "bond_A": 2.126, "bader_charge_e": 2.72, "mean_born_charge_e": 5.2, "shift_against_O_pm_per_MV_per_cm": 0.69}, "Zr": {"coordination": 6.5, "bond_A": 2.157, "bader_charge_e": 2.69, "mean_born_charge_e": 5.3, "shift_against_O_pm_per_MV_per_cm": 0.76}, "O": {"coordination": 3.3, "bond_A": 2.151, "bader_charge_e": -1.36, "mean_born_charge_e": -2.63}}, "mean_stress_in_the_plane_GPa": 5.3, "anions'_mean_tetragonal_shift_along_a_b_c_A": [0.01, 0.04, 0.28], "vacancies'_and_guest_anions'_sites": [{"what": "anion vacancy", "bonded_sites": ["Hf", "Hf", "Hf", "Zr"], "nearest_dopant_A": 4.4}], "effective_polar_frequency_per_cm": 246, "ions'_part_of_the_permittivity_33": {"linear": 18.1, "between fields of ±1 MV/cm": 18.1}}}, "monoclinic (P2₁/c)": {"orientation": "It has its long axis (when stress-free) at about 55° to the film's normal, its twofold axis at about 55° to the film's normal and the normal within its obtuse angle.", "mean_static_permittivity": {"r²SCAN+rVV10": 19.6, "r²SCAN": 20.0, "PBEsol": 20.5, "LDA": 19.4}, "static_permittivity_normal_to_the_film": {"r²SCAN+rVV10": 19.6, "r²SCAN": 19.9, "PBEsol": 20.4, "LDA": 19.4}, "static_permittivity's_principal_values": {"r²SCAN+rVV10": [16.4, 20.5, 21.8], "r²SCAN": [16.6, 20.8, 22.6], "PBEsol": [16.9, 21.6, 23.0], "LDA": [16.2, 20.5, 21.5]}, "mean_optical_permittivity": {"r²SCAN+rVV10": 4.77, "r²SCAN": 4.74, "PBEsol": 5.17, "LDA": 5.19}, "gap_eV": {"r²SCAN+rVV10": 4.22, "r²SCAN": 4.32, "PBEsol": 3.76, "LDA": 3.69, "HSE06": 5.35}, "lattice_constants_A": {"r²SCAN+rVV10": [5.171, 5.35, 5.015], "r²SCAN": [5.193, 5.358, 5.03], "PBEsol": [5.164, 5.346, 5.004], "LDA": [5.113, 5.311, 4.962]}, "what_explains_them_in_r²SCAN+rVV10": {"angles_deg": [91.0, 95.6, 91.3], "volume_per_cation_site_A3": 34.5, "density_g_per_cm3": 8.073, "by_element": {"Gd": {"coordination": 6.7, "bond_A": 2.297, "bader_charge_e": 2.2, "mean_born_charge_e": 3.96, "shift_against_O_pm_per_MV_per_cm": 0.46}, "Hf": {"coordination": 6.6, "bond_A": 2.125, "bader_charge_e": 2.72, "mean_born_charge_e": 5.16, "shift_against_O_pm_per_MV_per_cm": 0.57}, "Zr": {"coordination": 6.6, "bond_A": 2.14, "bader_charge_e": 2.68, "mean_born_charge_e": 5.24, "shift_against_O_pm_per_MV_per_cm": 0.64}, "O": {"coordination": 3.3, "bond_A": 2.136, "bader_charge_e": -1.35, "mean_born_charge_e": -2.6}}, "mean_stress_in_the_plane_GPa": -0.1, "vacancies'_and_guest_anions'_sites": [{"what": "anion vacancy", "bonded_sites": ["Hf", "Hf", "Zr"], "nearest_dopant_A": 3.5}], "effective_polar_frequency_per_cm": 332, "ions'_part_of_the_permittivity_33": {"linear": 15.9, "between fields of ±1 MV/cm": 15.9}}}}, "changes": {"from": "Hf0.5Zr0.5O2 with Gd on 6.25% of the cation sites and compensating vacancies on 1.56% of the O sites, as a (111) film at 0% biaxial strain", "the polar phase's static permittivity normal to the film": {"r²SCAN+rVV10": 5.7, "r²SCAN": 7.8, "PBEsol": 6.7, "LDA": 5.2, "methods_agree_on_the_sign": "yes"}, "the polar phase's e33, in C/m²": {"r²SCAN+rVV10": -0.67, "r²SCAN": -1.33, "PBEsol": -0.85, "LDA": -0.3, "methods_agree_on_the_sign": "yes"}, "the polar phase's d33 with its plane clamped, in pm/V": {"r²SCAN+rVV10": 3.63, "r²SCAN": 4.74, "PBEsol": 4.26, "LDA": 4.1, "methods_agree_on_the_sign": "yes"}, "the tetragonal phase's static permittivity normal to the film, with its fourfold axis at about 55° to the film's normal": {"r²SCAN+rVV10": -13.7, "r²SCAN": -16.5, "PBEsol": -14.4, "LDA": -11.1, "methods_agree_on_the_sign": "yes", "note": "In at least one method the other case's tetragonal cell is far from its pure phase."}}, "r²SCAN+rVV10_structure_of_the_polar_phase": {"cell_A": [[10.656, -0.167, -0.218], [-0.198, 10.252, -0.218], [-0.198, -0.167, 10.276]], "fractional_positions": {"Gd": "0.9879 0.9920 0.9975; 0.7631 0.4939 0.7440", "Hf": "0.9857 0.9894 0.5025; 0.0195 0.7559 0.2462; 0.9844 0.4897 0.4969; 0.0141 0.2597 0.7495; 0.7379 0.7590 0.5010; 0.7358 0.2549 0.4987; 0.4901 0.7545 0.7336; 0.5118 0.7547 0.2466; 0.4867 0.4873 0.0049; 0.4894 0.4867 0.5057; 0.5133 0.2516 0.7468; 0.2679 0.9991 0.2490; 0.2372 0.7566 0.0022; 0.2347 0.7622 0.4991; 0.2340 0.2621 0.0067", "Zr": "0.0177 0.7502 0.7417; 0.9861 0.4894 0.0006; 0.0125 0.2577 0.2475; 0.7654 0.9952 0.7426; 0.7679 0.9983 0.2585; 0.7381 0.7680 0.0174; 0.7648 0.4966 0.2507; 0.7369 0.2571 0.0027; 0.4857 0.9861 0.9969; 0.4842 0.9908 0.4983; 0.5135 0.2551 0.2451; 0.2597 0.9983 0.7533; 0.2707 0.4927 0.7552; 0.2690 0.4977 0.2551; 0.2341 0.2574 0.5032", "O": "0.8407 0.8526 0.8705; 0.8885 0.8595 0.6260; 0.8583 0.8622 0.3811; 0.8819 0.8539 0.1362; 0.9382 0.6003 0.8308; 0.8342 0.6021 0.5623; 0.9361 0.5950 0.3197; 0.8139 0.5927 0.0616; 0.8681 0.3483 0.8772; 0.8892 0.3572 0.6213; 0.8554 0.3629 0.3754; 0.8878 0.3675 0.1288; 0.9278 0.0952 0.8090; 0.8161 0.0889 0.5659; 0.9354 0.0971 0.3329; 0.8177 0.1053 0.0914; 0.5982 0.8506 0.8791; 0.6291 0.8829 0.6249; 0.6077 0.8877 0.3770; 0.6364 0.8984 0.1285; 0.5959 0.6371 0.6121; 0.6819 0.6585 0.3279; 0.5763 0.6537 0.0826; 0.6070 0.3868 0.8760; 0.6301 0.3759 0.6147; 0.6095 0.3941 0.3725; 0.6364 0.3915 0.1234; 0.6759 0.1456 0.8316; 0.5756 0.1466 0.5834; 0.6777 0.1566 0.3273; 0.5682 0.1558 0.0759; 0.3532 0.8608 0.8717; 0.3806 0.8677 0.6209; 0.3558 0.8629 0.3709; 0.3913 0.8615 0.1230; 0.4478 0.5955 0.8381; 0.3408 0.6137 0.5939; 0.4368 0.6032 0.3431; 0.3285 0.6011 0.0854; 0.3596 0.3605 0.8798; 0.3900 0.3641 0.6303; 0.3592 0.3667 0.3821; 0.3870 0.3629 0.1299; 0.4312 0.0931 0.8288; 0.3218 0.1029 0.5829; 0.4325 0.0990 0.3318; 0.3207 0.0974 0.0798; 0.1145 0.8793 0.8676; 0.1364 0.8943 0.6195; 0.1089 0.8907 0.3768; 0.1449 0.8865 0.1292; 0.1889 0.6499 0.8291; 0.0830 0.6527 0.5736; 0.1832 0.6570 0.3274; 0.0728 0.6589 0.0754; 0.1144 0.3910 0.8782; 0.1392 0.3952 0.6268; 0.1092 0.3915 0.3770; 0.1402 0.4028 0.1266; 0.1760 0.1546 0.8343; 0.0713 0.1572 0.5793; 0.1827 0.1558 0.3278; 0.0766 0.1725 0.0825"}}, "notes_on_the_results": {"doubts": ["In r²SCAN the polar cell lies 26% of the way from the pure phase to the tetragonal phase, so its piezoelectric constants can be far from an undistorted one's.", "In every method the tetragonal cell has distorted with the cell's own period, and only 15 to 23% of the Hf and Zr that could have eight bonds keep them. That can halve its permittivity."]}, "run_times": ["one phase's search with PET-MAD, and its r²SCAN+rVV10 relaxations in our DFT code, 3 runs (95 atoms): 1,037 to 1,419 s each on 4 vCPUs (AMD EPYC).", "one phase's search with PET-MAD, and its r²SCAN+rVV10 relaxations in our DFT code, 3 runs (95 atoms): 1,572 to 1,652 s each on 8 vCPUs (AMD EPYC).", "one phase's r²SCAN+rVV10 relaxations in our DFT code as a clamped film, with starts and steps from PET-MAD, 3 runs (95 atoms): 230 to 2,537 s each on 8 vCPUs (Intel Xeon).", "r²SCAN+rVV10 relaxations and responses to fields and strains, for 3 phases, in our DFT code (95 atoms): 3,593 s on 16 vCPUs (AMD EPYC).", "the phases relaxed again in r²SCAN, in our DFT code, with steps from PET-MAD (95 atoms): 393 s on 8 vCPUs (AMD EPYC).", "r²SCAN relaxations and responses to fields and strains, for 3 phases, in our DFT code (95 atoms): 3,370 s on 16 vCPUs (Intel Xeon).", "the phases relaxed again in PBEsol, in our DFT code, with steps from PET-MAD (95 atoms): 306 s on 8 vCPUs (AMD EPYC 9755).", "PBEsol relaxations and responses to fields and strains, for 3 phases, in our DFT code (95 atoms): 2,107 s on 16 vCPUs (Intel Xeon 6975P-C).", "the phases relaxed again in LDA, in our DFT code, with steps from PET-MAD (95 atoms): 427 s on 8 vCPUs (AMD EPYC 9755).", "LDA relaxations and responses to fields and strains, for 3 phases, in our DFT code (95 atoms): 2,591 s on 16 vCPUs (AMD EPYC).", "HSE06 single points in our DFT code, with a search for lower electronic states (95 atoms): 968 s on 16 vCPUs (AMD EPYC)."]}